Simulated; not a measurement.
{"formula": "Ba2MgZn", "space_group": "Fm-3m", "property": "Bader charges", "method": {"name": "r²SCAN, with Bader's analysis of the density", "program": "our DFT code", "known_error": "In our tests on over 100 crystals, our DFT code's and VASP's mean charges of an element differed by 0.01 e in the median, and by about 0.3 e at most, in perchlorates, where our DFT code's match a calculation with all the electrons."}, "notes": ["A Bader charge is not an oxidation state: in a salt it's usually smaller, and in an alloy it also counts how the atoms share the space.", "Our own script averages the atoms' charges, and gives any maximum of the density on a bond between two like atoms of a non-metal or metalloid to those atoms.", "Electrons between the atoms, as in an electride, count as an atom's unless the density has a maximum there."], "caution": "The crystal's structure or ground state is in some doubt; see the notes after the results.", "values": {"mean_charges_e": {"Ba": 0.96, "Mg": -0.77, "Zn": -1.14}, "mean_basin_volumes_Å3": {"Ba": 34.4, "Mg": 41.5, "Zn": 41.7}}, "structure": {"cell": {"a": 8.47}, "sites": [["Ba", "8c", 0.25, 0.25, 0.25], ["Mg", "4a", 0, 0, 0], ["Zn", "4b", 0.5, 0.5, 0.5]], "relaxed_in": "r²SCAN", "starting_structure": "a calculated one from the Alexandria database"}, "ground_state": {"method": "r²SCAN", "program": "our DFT code", "energy_above_hull_meV_per_atom": 73, "magnetic_order": "none"}, "notes_on_the_results": {"notes": ["The remaining notes are on the crystal's structure and ground state.", "Another structure of this formula, one from Alexandria in space group P4/mmm, lies 37 meV per atom below the crystal."]}, "run_times": {"this_property": ["Our DFT code, r²SCAN single point with Bader charges (4 atoms, 11×11×11 k-mesh): 11 s on 4 vCPUs (Intel Xeon)."]}}